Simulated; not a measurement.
{"formula": "Ca2GeO4", "space_group": "I4/mmm", "property": "point defect", "of": {"defect": "interstitial H"}, "method": {"name": "HSE06 supercell at one k-point, with the atoms held where r²SCAN left them after a search in PBEsol, and corrected for its size", "program": "VASP 6.6.1, with our DFT code for the band gap and the permittivities, and pydefect 0.10.1 for the correction", "known_error": "Hydrogen's levels were 0.09 eV from measured ones on average in eight semiconductors, though in wide gaps it came out deep where a shallow state is also seen."}, "notes": ["Charges from +1 to −1 were calculated, in a supercell of 63 atoms whose images lie 9.8 Å apart. There, at one mean-value k-point, away from Γ, VASP relaxed twelve defect structures with PBEsol, and then, with r²SCAN, the best at each charge that the defect held. A relaxation stops, often at its first step in the second functional, once it is predicted to gain under 4 meV more in the first or 8 meV in the second, and that gain is counted. One that runs out of steps may have up to 50 meV left. The size correction (after Kumagai and Oba) uses a static permittivity of 12 to 25 by axis.", "Only its likeliest places were calculated, so a lower one may have been missed. Only the nearest neighbours are listed, so longer bonds may be left out.", "The remaining notes are on the crystal's structure and ground state.", "A real form can lie above another if it is made at high pressure or temperature. DFT can also misrank two forms, as r²SCAN puts rutile above anatase, and hcp Co above bcc.", "The gap in r²SCAN is typically 20 to 30% too narrow, by our tests."], "caution": "Some of these results are doubtful; see the notes after them.", "structure": {"cell": {"a": 3.73, "c": 11.706}, "sites": [["Ca", "4e", 0, 0, 0.3543], ["Ge", "2a", 0, 0, 0], ["O", "4c", 0, 0.5, 0], ["O", "4e", 0, 0, 0.1614]], "relaxed_in": "r²SCAN", "starting_structure": "a calculated one from the Materials Project"}, "values": {"host_band_gap_eV": 5.08, "stable_charges": [1, -1], "transition_levels": [{"charges": "+1/-1", "above_valence_band_eV": 3.57, "below_conduction_band_eV": 1.52}]}, "ground_state": {"method": "r²SCAN", "program": "our DFT code", "energy_above_hull_meV_per_atom": 99, "magnetic_order": "none"}, "notes_on_the_results": {"notes": ["VASP then ran HSE06 on four of the defect's structures and on the perfect cell, with the atoms held. Those are the states that were stable in r²SCAN or might become so, and the hybrid hasn't tested any other charge. The valence-band top is the perfect cell's highest level, moved by r²SCAN's step from its k-point to the true top, and the gap of 5.1 eV is HSE06's by our DFT code.", "As the Fermi level rises through the gap, the defect's charge goes from +1 to −1. (+1/−1) lies 3.57 eV above the valence-band top and 1.52 eV below the conduction-band bottom. It takes more than one electron at once (negative U), and there the charge 0 lies 1.27 eV higher.", "Counting from the valence-band top, the study from r²SCAN's energies, in the same gap, has (+1/−1) at 3.47 eV.", "At a charge of +1, it has 1 O at 0.96 Å. At a charge of −1, it has 4 Ca at 2.18 Å and 4 O at 2.47 Å.", "HSE06 often makes so wide a gap too narrow, by a few tenths of an eV or, in the widest, by over 2 eV, so levels may lie further from one edge or both than is given, and one just inside the true gap may be missed.", "The remaining notes are on the crystal's structure and ground state.", "The crystal lies 99 meV per atom above another structure of this formula, a measured one (COD 2104154) in space group Pnma."]}, "run_times": {"this_property": ["Our DFT code, r²SCAN single point (7 atoms, 100 k-points): 5 s on 4 vCPUs (AMD EPYC).", "Our DFT code, HSE06 single point with band energies (7 atoms, 75 k-points, bands at 3 k-points): 16 s on 16 vCPUs (AMD EPYC).", "Our DFT code, r²SCAN single point with band energies (7 atoms, 243 k-points, bands at 4 k-points): 4 s on 4 vCPUs (AMD EPYC).", "Our DFT code, r²SCAN DFPT Γ-point phonons, permittivity and Born charges with their ground state (7 atoms, 100 k-points, further k-points of its own for the field's response): 20 s on 4 vCPUs (AMD EPYC).", "pydefect, finite-size charge corrections, 20 runs: 2 to 3 s each on 4 vCPUs (AMD EPYC), summing to 52 s.", "Its runs, timed or not, include those on the perfect crystal, and the semilocal search for the defect's structures."]}}